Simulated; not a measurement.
{"formula": "C6H11ClNO2Rh", "space_group": "P-1", "property": "refractive index and optical absorption", "method": {"name": "r²SCAN+rVV10 by independent particles, moved to HSE06's gap, without excitons, local fields, phonons or spin–orbit coupling", "program": "dft", "known_error": "In our tests on three crystals of molecules or rare-gas atoms the refractive index was 6 to 9% too high, partly because their relaxed cells are denser than the measured ones."}, "notes": ["If this gap lies between the filled and the empty d levels of Rh, excitations within that shell can absorb light far below it.", "The onsets rest on HSE06's gap, which is too narrow in such crystals, and leave out excitons, which lower a real edge and so take back much of that error, or reverse it. In our two tests, that gap lay 0.3 and 0.4 eV above the measured edge of absorption.", "Coordinates of k are in the reciprocal axes of the conventional cell.", "The remaining notes are on the crystal's structure and ground state.", "In a crystal of molecules, the gap in r²SCAN+rVV10 was typically 35 to 45% narrower than by G₀W₀ in our tests."], "values": {"refractive_index_at_long_wavelengths": 1.73, "electronic_permittivity": 2.99, "refractive_index_at_589_nm": 1.77, "refractive_index_at_589_nm_by_polarisation": {"at 32° from a": 1.62, "at 49° from c": 1.8, "at 46° from c": 1.87}, "birefringence_at_long_wavelengths": 0.23, "birefringence_at_589_nm": 0.251, "abbe_number": 27, "onset_of_direct_absorption_at_1_per_μm_eV": 4.18, "onset_above_band_gap_eV": 0.01, "onset_of_direct_absorption_at_10_per_μm_eV": 4.29, "direct_absorption_at_589_nm_per_μm": 0, "efficiency_of_an_ideal_solar_cell_0.5_μm_thick_by_direct_absorption_percent": 0.0}, "structure": {"cell": {"a": 7.021, "b": 7.297, "c": 10.33, "alpha": 80.66, "beta": 83.06, "gamma": 61.49}, "sites": [["N", "2i", 0.1336, 0.261, 0.1914], ["H", "2i", 0.0582, 0.0756, 0.8522], ["H", "2i", 0.1351, 0.8183, 0.9319], ["H", "2i", 0.0931, 0.3444, 0.1003], ["H", "2i", 0.1885, 0.86, 0.7606], ["H", "2i", 0.2062, 0.9561, 0.2769], ["H", "2i", 0.2128, 0.5495, 0.2801], ["H", "2i", 0.2688, 0.9793, 0.1065], ["H", "2i", 0.2905, 0.5428, 0.1105], ["H", "2i", 0.395, 0.1518, 0.3119], ["H", "2i", 0.4667, 0.1504, 0.1423], ["H", "2i", 0.4909, 0.4414, 0.2273], ["Rh", "2i", 0.128, 0.5449, 0.6845], ["C", "2i", 0.0133, 0.7329, 0.5394], ["C", "2i", 0.0713, 0.9236, 0.8419], ["C", "2i", 0.1469, 0.0536, 0.1839], ["C", "2i", 0.3343, 0.4563, 0.2082], ["C", "2i", 0.3469, 0.2419, 0.2155], ["C", "2i", 0.3591, 0.3651, 0.5856], ["O", "2i", 0.0591, 0.1485, 0.5513], ["O", "2i", 0.4963, 0.7489, 0.4741], ["Cl", "2i", 0.2664, 0.315, 0.8772]], "relaxed_in": "r²SCAN+rVV10", "starting_structure": "a measured one from the Crystallography Open Database"}, "ground_state": {"method": "r²SCAN+rVV10", "program": "dft", "energy_above_hull_meV_per_atom": 163, "magnetic_order": "none"}, "notes_on_the_results": {"notes": ["Every transition is moved up by 1.08 eV, which makes the least direct gap 4.18 eV, as in HSE06. That is also its band gap.", "The transition across r²SCAN+rVV10's least direct gap, at the zone-boundary point k = (0.5, 0.5, 0), is weak: its Kane energy 2|p|²/m is 0.27 eV, as a mean over polarisations. The first transition at that point whose mean Kane energy is 1 eV or more lies 2.41 eV higher.", "Some polarisation reaches 1 per μm at 4.18 eV, and at 5.09 eV all of them do, a spread of 0.90 eV. The first polarisation lies at 28° from a and the last at 55° from c, 90° apart.", "Up to 11 eV, the mean ε₂, smoothed by 0.1 eV, has 6 peaks, of which the lowest in energy and the most prominent are 0.65 at 4.3 eV, 2.0 at 5.5 eV, 3.3 at 7.4 eV and 2.5 at 8.2 eV.", "The remaining notes are on the crystal's structure and ground state.", "Its volume ends 7% smaller than in the measured structure from which it began. The calculation leaves out thermal and zero-point expansion."]}, "run_times": {"this_property": ["HSE06 single point with band energies (44 atoms, 18 k-points, bands at 6 k-points): 29 s on 16 vCPUs (Intel Xeon).", "r²SCAN+rVV10 single point with independent-particle optics (44 atoms, 48 k-points, 195 bands, k·p interpolation between the k-points): 38 s on 16 vCPUs (AMD EPYC).", "r²SCAN+rVV10 single point with independent-particle optics (44 atoms, 48 k-points, 1 k-point for the optics, 73 empty bands): 26 s on 16 vCPUs (AMD EPYC).", "Together these used 25 vCPU-minutes."]}}